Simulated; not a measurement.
{"formula": "Ge", "space_group": "Fd-3m", "property": "sound speeds, the Debye temperature, and rough estimates of the thermal conductivity", "method": {"name": "Christoffel's equation for sound, starting from the crystal as relaxed in rVV10", "program": "VASP 6.6.1", "run_in": "rVV10", "by_quantity": ["Debye temperature, longitudinal speed of sound, transverse speed of sound: rVV10, from the elastic constants"], "in_general": "The elastic constants, from strained cells in the ground state's own method, give the speeds and the Debye temperature. Cahill's model gives the conductivity of a glass, and Slack's formula a rough one for the crystal, with no scattering calculated and the anharmonicity guessed from Poisson's ratio. In our test on 51 measured crystals, with r²SCAN's elastic constants, Slack's was typically off by a factor of 2.6, either way. The ground state's own program gives the stresses. Our own scripts fit the elastic constants to them, and apply the published formulas."}, "structure": {"origin_choice": 2, "cell": {"a": 5.809}, "sites": [["Ge", "8a", 0.125, 0.125, 0.125]], "relaxed_in": "rVV10", "starting_structure": "a measured one from the Crystallography Open Database"}, "values": {"longitudinal_sound_speed_of_a_polycrystal_in_km/s": 4.73, "shear_sound_speed_of_a_polycrystal_in_km/s": 2.89, "Debye_mean_of_the_sound_speeds_in_km/s": 3.17, "highest_sound_speed_in_any_direction_in_km/s": 5.0, "lowest_sound_speed_in_any_direction_in_km/s": 2.47, "acoustic_impedance_of_a_polycrystal_in_MRayl": 23.3, "Debye_temperature_from_the_elastic_constants_in_K": 325, "least_lattice_thermal_conductivity_at_300_K_by_Cahill's_model_in_W/(m_K)": 0.65, "lattice_thermal_conductivity_at_300_K_by_Slack's_formula_in_W/(m_K)": null}, "notes_on_the_results": {"notes": ["Sound, from the elastic constants by VASP's rVV10: in a polycrystal 4.73 km/s lengthwise and 2.89 in shear, from a bulk modulus of 55.6 GPa, a shear modulus of 41.1 GPa and a density of 4.92 g/cm³. Its acoustic impedance is 23.3 MRayl.", "The three waves' speeds in km/s are 4.41, 3.20 and 3.20 along a. Over all directions they range from 2.47 to 5.00.", "Debye temperature: 325 K, from a mean speed of 3.17 km/s, which is over the single crystal's directions and weights the slowest waves most.", "Cahill's model gives 0.65 W/(m K) at 300 K for the conductivity that its lattice would have as a glass, which is roughly the least that it could have.", "In rVV10 it is a metal, whose electrons carry and scatter heat, so Slack's estimate is left out."]}, "run_times": {"this_calculation": ["The learned potential PET-OMat, finite-difference Hessian to precondition DFT's relaxation, 2 runs (2 atoms): 7 to 8 s each on 4 vCPUs (AMD EPYC).", "VASP, rVV10 relaxation in a fixed cell for the elastic constants, 2 runs (2 atoms, 20×20×20 k-mesh, 3 steps): 2.2 to 4.0 min each on 16 vCPUs.", "Together these used 1.7 vCPU-hours."]}}